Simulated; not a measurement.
{"formula": "YZn2Al3", "space_group": "C2/m", "property": "Bader charges", "method": {"name": "r²SCAN, with Bader's analysis of the density", "program": "our DFT code", "known_error": "In our tests on over 100 crystals, our DFT code's and VASP's mean charges of an element differed by 0.01 e in the median, and by about 0.3 e at most, in perchlorates, where our DFT code's match a calculation with all the electrons."}, "notes": ["Sites are numbered by element in the order of the structure's list, and are given only where an element's atoms differ by 0.05 e or more.", "A Bader charge is not an oxidation state: in a salt it's usually smaller, and in an alloy it also counts how the atoms share the space.", "Our own script averages the atoms' charges, and gives any maximum of the density on a bond between two like atoms of a non-metal or metalloid to those atoms.", "Electrons between the atoms, as in an electride, count as an atom's unless the density has a maximum there."], "structure": {"cell": {"a": 15.465, "b": 4.313, "c": 6.693, "beta": 106.52}, "sites": [["Y", "4i", 0.117, 0, 0.1861], ["Zn", "4i", 0.236, 0, 0.6611], ["Zn", "4i", 0.4763, 0, 0.162], ["Al", "4i", 0.0674, 0, 0.6856], ["Al", "4i", 0.3035, 0, 0.0761], ["Al", "4i", 0.3756, 0, 0.4933]], "relaxed_in": "r²SCAN", "starting_structure": "a calculated one from the Alexandria database"}, "values": {"mean_charges_e": {"Y": 1.52, "Zn": -1.0, "Al": 0.16}, "charges_of_unlike_sites_e": {"Zn1": -0.77, "Zn2": -1.23, "Al1": 0.4, "Al2": 0.06, "Al3": 0.03}, "mean_basin_volumes_Å3": {"Y": 16.1, "Zn": 20.5, "Al": 16.6}}, "ground_state": {"method": "r²SCAN", "program": "our DFT code", "energy_above_hull_meV_per_atom": 110, "magnetic_order": "none"}, "run_times": {"this_property": ["Our DFT code, r²SCAN single point with Bader charges (12 atoms, 450 k-points): 17 s on 16 vCPUs (AMD EPYC)."]}}